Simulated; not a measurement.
{"formula": "PbIr2O6", "space_group": "P-31m", "property": "electric field gradients and quadrupole couplings", "method": {"name": "r²SCAN", "program": "dft", "known_error": "These runs use the DFT code's usual PAW data, as the ground state did."}, "notes": ["The gradients are for atoms at rest. Vzz is the tensor's principal value of largest size. A coupling is the size of eQVzz/h, for the isotope's tabulated quadrupole moment Q (Stone, IAEA, INDC(NDS)-0833, 2021).", "Spin–orbit coupling is left out, which can move the gradients at and beside Pb and Ir. In our tests it moved some heavy elements' by next to nothing, and Bi's in Bi₂Se₃ by over half.", "We haven't compared a gradient at Pb with measurement, so the known error doesn't cover it.", "The gradients are those of the magnetic state, whose order, uneven filling of the orbitals or slight distortion can give a site a gradient or an asymmetry that the structure's symmetry forbids. Where it makes a site's atoms differ, the largest is given. An NQR line leaves out the hyperfine field of that order, which would split it.", "The gradient at Ir depends on how its open d shell is filled, which spin–orbit coupling, left out here, can change. In our tests on four salts of Fe with nearly degenerate d orbitals, the splittings were mostly 1.6 to 3 times too large.", "The remaining notes are on the crystal's structure and ground state.", "Without a U, r²SCAN can turn an insulating oxide or halide with moments into a metal.", "r²SCAN can give a metal moments that are too large, or that the real one lacks, and can choose the wrong order."], "caution": "Some of these results are doubtful; see the notes after them.", "values": {"sites": {"Pb": {"Vzz_1e21_V_per_m2": -3.74, "asymmetry": 0.0}, "Ir": {"Vzz_1e21_V_per_m2": 5.06, "asymmetry": 0.0, "Vzz_axis": "along c", "isotope": "191Ir", "quadrupole_coupling_size_MHz": 99.8, "highest_NQR_line_MHz": 49.9}, "O": {"Vzz_1e21_V_per_m2": -7.07, "asymmetry": 0.39, "isotope": "17O", "quadrupole_coupling_size_MHz": 4.38, "highest_NQR_line_MHz": 1.28}}}, "structure": {"cell": {"a": 5.293, "c": 5.017}, "sites": [["Pb", "1a", 0, 0, 0], ["Ir", "2d", "1/3", "2/3", 0.5], ["O", "6k", 0.3783, 0, 0.292]], "relaxed_in": "r²SCAN", "starting_structure": "a calculated one, made by putting other elements into a structure from the Materials Project or the Crystallography Open Database and relaxing it with the learned potential PET-OMat"}, "ground_state": {"method": "r²SCAN", "program": "dft", "energy_above_hull_meV_per_atom": 73, "magnetic_order": "ferromagnetic"}, "notes_on_the_results": {"notes": ["By Löwdin's projections in the DFT code, Ir's d orbitals hold 6.84 electrons, and dxy + dx²−y² − (dxz + dyz)/2 − dz² is −0.07, with z along the axis of Vzz. These counts move charge from anions to cations, so they compare only between sites with like neighbours, and to about 0.03 electron. A positive imbalance makes Vzz more positive, but uneven p orbitals, which aren't counted, often outweigh it.", "The gradient at Ir is less sure than the known error says.", "At Pb and O, a coarser mesh of k-points may change the gradient by up to a quarter, or by 0.04 × 10²¹ V/m² where it is small.", "The remaining notes are on the crystal's structure and ground state.", "The Ir ions lie on a symmetry axis and, by a rough count from the net moment, may have their d level partly filled, and no run started from a Jahn–Teller distortion that alternates from ion to ion. So r²SCAN could have missed a gap that needs such a distortion, or an order of the orbitals or charges.", "The moments vanish in a run with spin–orbit coupling, so the magnetic order that is given may exist only without it."]}, "run_times": {"this_property": ["r²SCAN single point with electric field gradients (9 atoms, 16×16×16 k-mesh, spin-polarised): 44 s on 16 vCPUs (Intel Xeon).", "r²SCAN single point with electric field gradients on a coarser k-mesh as a check (9 atoms, 1,872 k-points, spin-polarised): 77 s on 4 vCPUs (Intel Xeon).", "r²SCAN single point (9 atoms, 10×10×10 k-mesh, spin-polarised): 24 s on 16 vCPUs (Intel Xeon).", "Together these used 23 vCPU-minutes."]}}